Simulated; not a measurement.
{"defect": "a vacancy of N", "place": "1.4 Å into the Al₀.₂₅Ga₀.₇₅N from interface 1, the metal face, (0001), of Al₀.₂₅Ga₀.₇₅N under Si₃N₄", "stack": "Si₃N₄ on the polar faces of Al₀.₂₅Ga₀.₇₅N", "series": ["the N vacancy in a stack of Si₃N₄ on the polar faces of Al₀.₂₅Ga₀.₇₅N, by its depth at interface 1, the metal face, (0001), of Al₀.₂₅Ga₀.₇₅N under Si₃N₄"], "model": "The clean cell has 292 atoms and is 11.5 × 11.5 Å in the plane. It repeats 12 Å of Al₀.₂₅Ga₀.₇₅N and 11 Å of amorphous Si₃N₄, with no vacuum. In the plane the Al₀.₂₅Ga₀.₇₅N has r²SCAN's lattice constant of GaN (a = 3.184 Å). About a quarter of each plane's cations are Al, at random, but its band edges are an ordered alloy's. The film is one small network of about 3.0 g/cm³, which stands in for the glass. 10% of its atoms are H, which its band edges and permittivity leave out. Interface 1 has ten Ga–N and three Al–N bonds to the film. Interface 2 has seven N–Si bonds to the film, with three threefold N atoms left unbonded to it. Both faces' bonding was chosen by counting electrons, to fill every bond and to offset the crystal's polarisation. In r²SCAN the highest filled level, which lies mostly on N in the film, is 0.5 eV over the channel's valence edge. The cell has one twofold N atom, five fourfold N atoms and one fivefold Si atom. The cell has the bonds of a model of Si₃N₄ on the polar faces of GaN. That is one of 48 networks that were annealed by switching bonds under a model of springs, with 21 H atoms on chosen sorts of site. The learned potential PET-MAD relaxed the lowest, and r²SCAN chose among eight for a low energy, a clean gap, a small field in the channel and a usual density. The cell was aged until 47 anneals and pushes with PET-MAD proposed nothing that r²SCAN put 0.01 eV lower. r²SCAN then relaxed its atoms and its period. A real interface has many local structures, and this is only one.", "method": "Plane-wave PAW DFT in our DFT code, with waves that fade out about a cutoff of 510 eV and end at 561, the one k-point (¼, ¼, ¼) and 0.01 eV of Gaussian smearing. The meta-GGA r²SCAN and the screened hybrid HSE06 each relaxed all the atoms, at a fixed lattice. The learned potential PET-MAD, which knows no charge, relaxed 86 starts near this site and proposed 32 forms. Rough neutral single points, and then the relaxed states' orbitals, suggested which charges could be stable with the Fermi level between about 0.0 and 5.2 eV on HSE06's scale below. No charge past ±4 was tried, nor past ±2 in a cell that differs from the clean one only by an O atom or an added H. r²SCAN relaxed the likeliest forms, and some that were built by rule, with the charge +3, +2, +1, 0, −1, −2, −3 or −4. In each charge that it held, it also relaxed any new form among the lowest two that another learned potential found from those forms and 32 or more distortions. That search had two rounds, whose starts and forms are counted together, repeats included. The second had more and other distortions, and handed up to twice as many forms to r²SCAN. HSE06 relaxed the lowest of them and further starts, with the charge +3, +2, +1, 0, −1 or −2. Each charge's lowest state was then solved again, in every functional, with a free spin and a search for lower electronic states. A charge counts only if it stays at the defect. Its periodic images are removed by this study's own solution of Komsa and Pasquarello's model, with a Gaussian charge and a fitted dipole between layers of calculated permittivity, lined up at the far atoms. As a check, HSE06 relaxed each state again in a cell of twice the area, without that search. A layer's band edges are calculated apart, in the same functional on a k-mesh, and lined up by the potential at its inner atoms. They are the bulk material's, and lack a thin layer's confinement, though a monolayer's are those of the lone sheet. A crystal's have r²SCAN's shift from spin–orbit coupling, which nothing else has, and a glass's lie in the tails of its bands. No energy has vibrations or temperature.", "known_errors": "Against 10 measured levels of dangling bonds at Si and SiC under SiO₂, HSE06 was 0.58 eV off on average (28% of the gap). That failed our check, as it did no better between like cases than predicting no change. On Si its +1/0 levels were on average 0.31 eV too low (28%), and its 0/−1 levels 0.13 eV too high (12%). On SiC those of a C adatom over a second-layer C, which may not be the measured centre, were 2.01 eV too high (62%). On the hollow site, which was tried afterwards, its +1/0 level was 0.43 eV too low (13%), and its 0/−1 level 0.92 eV too high (28%). Against 46 measured levels of main-group defects in bulk crystals, placed in the middle of such stacks' channels, HSE06 gave a value for 43, and was 0.13 eV off on average (7% of the gap). That missed our marks, but beat predicting no change between like cases. Against 24 measured levels of transition metals placed likewise, HSE06 was 0.18 eV off on average (13% of the gap). That passed our check. Against 9 measured levels in insulators, which are less surely assigned, HSE06 gave a value for 7, and was 0.54 eV off on average (8% of the insulator's calculated gap), mostly too low. That missed our marks, but beat predicting no change between like cases. Against 36 measured valence offsets at insulators, HSE06 was 0.73 eV off on average (36% of their size), mostly too low. That missed our marks, but beat predicting no change between like cases. HSE06's isotropic hyperfine couplings were a median of 22% from 9 measured ones. That missed our marks, but beat predicting no change between like cases. This stack's HSE06 barrier for holes from Al₀.₂₅Ga₀.₇₅N into amorphous Si₃N₄, at its (0001) face, is 0.83 eV (19% of the latter layer's calculated gap) under one laboratory's measurement. This stack's HSE06 barrier for electrons from Al₀.₂₅Ga₀.₇₅N into amorphous Si₃N₄, at its (0001) face, is 0.70 eV (94%) over one laboratory's measurement. At the nitride's K centre (a dangling bond on Si with three N behind it), HSE06 had the neutral's spin on that Si, as measured, at 6 of 6 sites, and the measured negative U at 2 of 6 sites (with no value at 1). The mean of its two levels was 1.22 eV too low (27% of the gap). This is no independent check. A 4×4 k-mesh moved r²SCAN's formation energies of seven defects by up to 0.03 eV (about 1%) in a stack on Si that is 12 Å wide, and a Si vacancy's by 0.18 eV (about 5%) in one of 11 Å. The search for forms had one round unless the method says two, and it can miss a lower one, above all in a glass. After one round, a harder search put some charge over 0.1 eV lower in r²SCAN in 18 of 70 random defects, by 0.55 eV on average (19% of those formation energies) and up to 1.3. After two, a third round did so in 8 of 50 others, by 0.47 eV on average (23% of those formation energies) and up to 1.0. A state with fewer than two unpaired electrons had our DFT code's light search for lower electronic states, and its standard one lowered none of 180 such states. In 139 defects, VASP's r²SCAN levels on the same structures differed by 0.02 eV on average (0.8% of the first layer's HSE06 gap).", "notes": ["In HSE06 the valence band of amorphous Si₃N₄ reaches into the gap of Al₀.₂₅Ga₀.₇₅N, to 0.75 eV, so a level or a Fermi level under that lies in that band."], "conventions": "Edges, levels and orbitals count from each functional's own valence edge of Al₀.₂₅Ga₀.₇₅N, where that layer comes nearest to the defect. A formation energy has the Fermi level there, and exchanges atoms with N₂ molecules. Atoms keep their numbers in the clean stack. The near atoms' places count from the defect's centre, with z across the layers. Each is at its periodic image nearest that, so a bond may cross the cell's edge. An IAO charge is an atom's charge in our DFT code's intrinsic atomic orbitals. A distortion includes any shift of whole layers against each other, which so small a cell can exaggerate.", "the_site_in_the_clean_stack_in_HSE06": {"atoms": [{"atom": "N133", "bonds_angstrom": ["Ga 1.909", "Ga 1.932", "Ga 1.941", "Ga 1.952"], "bond_angles_degrees": [106.5, 109.0, 109.1, 110.3, 110.5, 111.3], "iao_charge": -0.88}], "distances_between_its_neighbours_angstrom": [3.1, 3.13, 3.13, 3.19, 3.19, 3.19]}, "band_edges_eV": {"HSE06": {"Al₀.₂₅Ga₀.₇₅N": {"valence": 0.0, "conduction": 3.72}, "amorphous Si₃N₄": {"valence": 0.75, "conduction": 5.2}}, "HISS": {"Al₀.₂₅Ga₀.₇₅N": {"valence": 0.0, "conduction": 4.6}, "amorphous Si₃N₄": {"valence": 0.68, "conduction": 5.96}}, "TASK": {"Al₀.₂₅Ga₀.₇₅N": {"valence": 0.0, "conduction": 3.68}, "amorphous Si₃N₄": {"valence": 0.84, "conduction": 5.36}}, "r²SCAN": {"Al₀.₂₅Ga₀.₇₅N": {"valence": 0.0, "conduction": 2.9}, "amorphous Si₃N₄": {"valence": 0.81, "conduction": 4.36}}, "G₀W₀ from HSE06, in the bulk crystal, on HSE06's scale, with no like correction to the defect's levels": {"known_error": "G₀W₀'s edges aren't shown to be better than the hybrids'. It has no vertex terms or vibrations, its gap of Si is 1.41 eV, or 26% over the 1.12 measured at room temperature, and a start from r²SCAN made seven crystals' gaps 6 to 15% narrower.", "Al₀.₂₅Ga₀.₇₅N": {"valence": -0.83, "conduction": 3.66}}}, "lowest held charges as the Fermi level rises through the gap of Al₀.₂₅Ga₀.₇₅N": {"HSE06": ["+3", "+1", "0", "−1"], "HISS": ["+3", "+1", "0", "−1"], "TASK": ["+3", "+1", "0", "−1"], "r²SCAN": ["+3", "+1", "0"]}, "charge_transition_levels": [{"charges": "+3/+2", "eV": {"HSE06": 0.74, "HISS": 1.18, "TASK": 0.24, "r²SCAN": 0.14}, "against Al₀.₂₅Ga₀.₇₅N": {"in the gap": ["HSE06", "HISS", "TASK", "r²SCAN"]}, "in_HSE06": {"both_charges_can_be_the_lowest": false, "mass_weighted_distortion_angstrom_root_u": 4.4, "from the edges of Al₀.₂₅Ga₀.₇₅N, eV": {"over_valence": 0.74, "under_conduction": 2.98}, "from the edges of amorphous Si₃N₄, eV": {"over_valence": -0.01, "under_conduction": 4.45}, "at the fixed atoms of charge +3": {"vertical_level_eV": 1.84, "relaxation_energy_eV": 1.1}, "eV in a cell of twice the area": 0.72}}, {"charges": "+3/+1", "eV": {"HSE06": 0.65, "HISS": 1.08, "TASK": 0.11, "r²SCAN": 0.09}, "against Al₀.₂₅Ga₀.₇₅N": {"in the gap": ["HSE06", "HISS", "TASK", "r²SCAN"]}, "in_HSE06": {"both_charges_can_be_the_lowest": true, "mass_weighted_distortion_angstrom_root_u": 7.9, "from the edges of Al₀.₂₅Ga₀.₇₅N, eV": {"over_valence": 0.65, "under_conduction": 3.07}, "from the edges of amorphous Si₃N₄, eV": {"over_valence": -0.11, "under_conduction": 4.55}, "eV in a cell of twice the area": 0.63}}, {"charges": "+2/+1", "eV": {"HSE06": 0.55, "HISS": 0.99, "TASK": -0.02, "r²SCAN": 0.04}, "against Al₀.₂₅Ga₀.₇₅N": {"in the gap": ["HSE06", "HISS", "r²SCAN"], "under the valence edge": ["TASK"]}, "in_HSE06": {"both_charges_can_be_the_lowest": false, "mass_weighted_distortion_angstrom_root_u": 3.6, "from the edges of Al₀.₂₅Ga₀.₇₅N, eV": {"over_valence": 0.55, "under_conduction": 3.17}, "from the edges of amorphous Si₃N₄, eV": {"over_valence": -0.2, "under_conduction": 4.64}, "at the fixed atoms of charge +2": {"vertical_level_eV": 1.57, "relaxation_energy_eV": 1.02}, "eV in a cell of twice the area": 0.54}}, {"charges": "+1/0", "eV": {"HSE06": 3.26, "HISS": 3.81, "TASK": 2.85, "r²SCAN": 2.6}, "against Al₀.₂₅Ga₀.₇₅N": {"in the gap": ["HSE06", "HISS", "TASK", "r²SCAN"]}, "in_HSE06": {"both_charges_can_be_the_lowest": true, "mass_weighted_distortion_angstrom_root_u": 2.6, "from the edges of Al₀.₂₅Ga₀.₇₅N, eV": {"over_valence": 3.26, "under_conduction": 0.46}, "from the edges of amorphous Si₃N₄, eV": {"over_valence": 2.51, "under_conduction": 1.93}, "at the fixed atoms of charge +1": {"vertical_level_eV": 3.89, "relaxation_energy_eV": 0.63}, "at the fixed atoms of charge 0": {"vertical_level_eV": 2.52, "relaxation_energy_eV": 0.74}, "eV in a cell of twice the area": 3.29}}, {"charges": "0/−1", "eV": {"HSE06": 3.48, "HISS": 4.02, "TASK": 3.09, "r²SCAN": 2.9}, "against Al₀.₂₅Ga₀.₇₅N": {"in the gap": ["HSE06", "HISS", "TASK", "r²SCAN"]}, "in_HSE06": {"both_charges_can_be_the_lowest": true, "mass_weighted_distortion_angstrom_root_u": 3.4, "from the edges of Al₀.₂₅Ga₀.₇₅N, eV": {"over_valence": 3.48, "under_conduction": 0.24}, "from the edges of amorphous Si₃N₄, eV": {"over_valence": 2.73, "under_conduction": 1.72}, "at the fixed atoms of charge 0": {"vertical_level_eV": 4.21, "relaxation_energy_eV": 0.73}, "at the fixed atoms of charge −1": {"vertical_level_eV": 2.65, "relaxation_energy_eV": 0.82}, "eV in a cell of twice the area": 3.46}}], "U = E(q+1) + E(q−1) − 2E(q), in eV, by q": {"+2": {"HSE06": -0.19, "HISS": -0.18, "TASK": -0.26, "r²SCAN": -0.1}, "+1": {"HSE06": 2.71, "HISS": 2.82, "TASK": 2.86, "r²SCAN": 2.57}, "0": {"HSE06": 0.22, "HISS": 0.21, "TASK": 0.24, "r²SCAN": 0.3}}, "charge_states": [{"charge": "+3", "formation_energy_eV": {"HSE06": -0.69, "HISS": -1.6, "r²SCAN": 1.19}, "in_HSE06": {"net_spin_moment_mu_B": 0, "atoms": [{"atom": "Ga118", "bonds_angstrom": {"N102": 1.874, "N101": 1.882, "N104": 1.882}, "bond_angles_degrees": [118.1, 119.6, 121.9], "iao_charge": 0.88, "iao_charge_in_the_clean_stack": 0.85}, {"atom": "Ga147", "bonds_angstrom": {"N238": 1.833, "N134": 1.851, "N131": 1.878}, "bond_angles_degrees": [110.9, 121.9, 124.9], "iao_charge": 0.88, "iao_charge_in_the_clean_stack": 0.84}, {"atom": "Ga146", "bonds_angstrom": {"N128": 1.848, "N243": 1.851, "N130": 1.898}, "bond_angles_degrees": [110.9, 115.5, 129.8], "iao_charge": 0.9, "iao_charge_in_the_clean_stack": 0.86}, {"atom": "Ga149", "bonds_angstrom": {"N253": 1.829, "N135": 1.852, "N123": 1.883}, "bond_angles_degrees": [114.8, 117.0, 124.9], "iao_charge": 0.89, "iao_charge_in_the_clean_stack": 0.84}], "distances_across_the_defect_angstrom": {"Ga147–Ga146": 3.76, "Ga118–Ga147": 3.85, "Ga118–Ga146": 3.87, "Ga147–Ga149": 3.92, "Ga146–Ga149": 3.95, "Ga118–Ga149": 3.98}, "largest_move_of_a_host_atom_angstrom": {"within 5 Å": 0.49, "beyond": 0.12}, "localised_orbitals": [{"eV": 1.7, "spin": "both", "filling": 0.0, "share_on_the_near_atoms": 0.87, "largest_shares": {"Ga146": 0.16, "Ga147": 0.15, "Ga149": 0.12, "Ga118": 0.11}}, {"eV": 4.19, "spin": "both", "filling": 0.0, "share_on_the_near_atoms": 0.4, "largest_shares": {"Ga146": 0.09, "Ga147": 0.06, "Ga149": 0.05, "N128": 0.03}}, {"eV": 4.25, "spin": "both", "filling": 0.0, "share_on_the_near_atoms": 0.45, "largest_shares": {"Ga147": 0.14, "Ga149": 0.07, "N134": 0.04, "Ga146": 0.04}}], "included_correction_for_periodic_images_eV": 0.98, "near_atoms_angstrom": {"Ga147": [-1.64, 1.49, 0.78], "Ga146": [-0.61, -2.13, 0.81], "Ga118": [-0.04, -0.02, -2.38], "Ga149": [2.19, 0.66, 0.84], "N238": [-1.36, 0.82, 2.46], "N243": [-0.21, -1.62, 2.55], "N104": [1.76, 0.54, -2.4], "Si198": [0.07, 0.03, 3.08], "N253": [1.67, 0.41, 2.57], "N102": [-1.41, 1.26, -2.45], "N101": [-0.52, -1.84, -2.48], "N130": [0.84, -3.06, 0.03], "N134": [-0.89, 3.05, 0.12], "N123": [3.14, -0.74, 0.02], "N131": [-3.16, 0.72, -0.01], "N128": [-2.25, -2.39, 0.01], "N135": [2.23, 2.43, 0.29]}}, "change of HSE06's formation energy in a cell of twice the area, eV": 0.03}, {"charge": "+2", "formation_energy_eV": {"HSE06": 0.05, "HISS": -0.42, "r²SCAN": 1.33}, "in_HSE06": {"net_spin_moment_mu_B": 1, "atoms": [{"atom": "Ga118", "bonds_angstrom": {"N102": 1.898, "N104": 1.905, "N101": 1.906}, "bond_angles_degrees": [114.4, 116.0, 118.0], "iao_charge": 0.76, "iao_charge_in_the_clean_stack": 0.85}, {"atom": "Ga147", "bonds_angstrom": {"N238": 1.864, "N134": 1.888, "N131": 1.902}, "bond_angles_degrees": [109.1, 117.6, 119.3], "iao_charge": 0.76, "iao_charge_in_the_clean_stack": 0.84}, {"atom": "Ga146", "bonds_angstrom": {"N243": 1.88, "N128": 1.883, "N130": 1.921}, "bond_angles_degrees": [108.9, 112.3, 124.1], "iao_charge": 0.79, "iao_charge_in_the_clean_stack": 0.86}, {"atom": "Ga149", "bonds_angstrom": {"N253": 1.845, "N135": 1.875, "N123": 1.899}, "bond_angles_degrees": [111.8, 115.3, 121.6], "iao_charge": 0.82, "iao_charge_in_the_clean_stack": 0.84}], "distances_across_the_defect_angstrom": {"Ga118–Ga147": 3.37, "Ga147–Ga146": 3.39, "Ga118–Ga146": 3.4, "Ga118–Ga149": 3.57, "Ga147–Ga149": 3.59, "Ga146–Ga149": 3.63}, "largest_move_of_a_host_atom_angstrom": {"within 5 Å": 0.31, "beyond": 0.08}, "hirshfeld_spins": {"Ga118": 0.15, "Ga147": 0.15, "Ga146": 0.14, "Ga149": 0.1}, "hyperfine_couplings_MHz": [{"atom": "Ga146", "isotope": "Ga-69", "isotropic": 85.9, "principal_values": [56.3, 57.7, 143.7]}, {"atom": "Ga147", "isotope": "Ga-69", "isotropic": 66.0, "principal_values": [35.9, 37.2, 124.8]}, {"atom": "Ga118", "isotope": "Ga-69", "isotropic": 10.4, "principal_values": [-20.6, -20.3, 72.2]}, {"atom": "Ga149", "isotope": "Ga-69", "isotropic": -0.3, "principal_values": [-17.7, -17.5, 34.2]}], "localised_orbitals": [{"eV": -0.01, "spin": "up", "filling": 1.0, "share_on_the_near_atoms": 0.59, "largest_shares": {"Ga118": 0.09, "Ga147": 0.09, "Ga146": 0.09, "N7": 0.08}}, {"eV": 1.37, "spin": "down", "filling": 0.0, "share_on_the_near_atoms": 0.86, "largest_shares": {"Ga118": 0.15, "Ga147": 0.14, "Ga146": 0.14, "Ga149": 0.1}}, {"eV": 3.45, "spin": "up", "filling": 0.0, "share_on_the_near_atoms": 0.65, "largest_shares": {"Ga149": 0.17, "Ga146": 0.14, "N135": 0.06, "N128": 0.04}}, {"eV": 3.71, "spin": "down", "filling": 0.0, "share_on_the_near_atoms": 0.4, "largest_shares": {"Ga149": 0.09, "Ga146": 0.08, "N135": 0.05, "Ga150": 0.04}}], "included_correction_for_periodic_images_eV": 0.45, "near_atoms_angstrom": {"Ga118": [-0.05, -0.03, -2.06], "Ga147": [-1.49, 1.32, 0.68], "Ga146": [-0.55, -1.94, 0.71], "Ga149": [2.03, 0.61, 0.77], "N238": [-1.36, 0.85, 2.47], "N104": [1.74, 0.53, -2.4], "N243": [-0.23, -1.61, 2.54], "Si198": [0.06, 0.03, 3.08], "N102": [-1.4, 1.25, -2.44], "N253": [1.66, 0.42, 2.57], "N101": [-0.52, -1.83, -2.47], "N134": [-0.89, 3.02, 0.12], "N130": [0.85, -3.05, 0.02], "N123": [3.13, -0.74, 0.02], "N131": [-3.15, 0.7, -0.01], "N128": [-2.24, -2.39, 0.01], "N135": [2.22, 2.42, 0.29]}}, "change of HSE06's formation energy in a cell of twice the area, eV": 0.0}, {"charge": "+1", "formation_energy_eV": {"HSE06": 0.61, "HISS": 0.57, "r²SCAN": 1.36}, "in_HSE06": {"net_spin_moment_mu_B": 0, "atoms": [{"atom": "Ga118", "bonds_angstrom": {"N102": 1.946, "N104": 1.955, "N101": 1.956}, "bond_angles_degrees": [108.6, 110.1, 111.8], "iao_charge": 0.63, "iao_charge_in_the_clean_stack": 0.85}, {"atom": "Ga147", "bonds_angstrom": {"N238": 1.9, "N134": 1.931, "N131": 1.936}, "bond_angles_degrees": [105.8, 112.6, 113.4], "iao_charge": 0.67, "iao_charge_in_the_clean_stack": 0.84}, {"atom": "Ga146", "bonds_angstrom": {"N243": 1.911, "N128": 1.922, "N130": 1.951}, "bond_angles_degrees": [105.9, 108.5, 118.1], "iao_charge": 0.71, "iao_charge_in_the_clean_stack": 0.86}, {"atom": "Ga149", "bonds_angstrom": {"N253": 1.863, "N135": 1.9, "N123": 1.919}, "bond_angles_degrees": [108.7, 113.0, 118.0], "iao_charge": 0.77, "iao_charge_in_the_clean_stack": 0.84}], "distances_across_the_defect_angstrom": {"Ga118–Ga147": 2.98, "Ga118–Ga146": 3.03, "Ga147–Ga146": 3.09, "Ga118–Ga149": 3.24, "Ga147–Ga149": 3.32, "Ga146–Ga149": 3.37}, "largest_move_of_a_host_atom_angstrom": {"within 5 Å": 0.16, "beyond": 0.05}, "localised_orbitals": [{"eV": 3.65, "spin": "both", "filling": 0.0, "share_on_the_near_atoms": 0.69, "largest_shares": {"Ga149": 0.2, "Ga146": 0.13, "N135": 0.06, "Ga118": 0.05}}, {"eV": 4.14, "spin": "both", "filling": 0.0, "share_on_the_near_atoms": 0.67, "largest_shares": {"Ga147": 0.17, "Ga149": 0.1, "Ga146": 0.08, "Ga118": 0.06}}, {"eV": 4.19, "spin": "both", "filling": 0.0, "share_on_the_near_atoms": 0.37, "largest_shares": {"Ga147": 0.07, "Ga118": 0.06, "Ga146": 0.06, "Ga149": 0.03}}], "included_correction_for_periodic_images_eV": 0.12, "near_atoms_angstrom": {"Ga118": [-0.05, -0.03, -1.79], "Ga147": [-1.36, 1.18, 0.6], "Ga146": [-0.5, -1.78, 0.63], "Ga149": [1.9, 0.57, 0.71], "N238": [-1.35, 0.87, 2.47], "N104": [1.73, 0.52, -2.38], "N243": [-0.24, -1.6, 2.52], "N102": [-1.39, 1.23, -2.43], "N253": [1.65, 0.43, 2.55], "Si198": [0.05, 0.03, 3.07], "N101": [-0.51, -1.82, -2.45], "N134": [-0.89, 2.99, 0.12], "N130": [0.85, -3.05, 0.02], "N131": [-3.13, 0.69, -0.01], "N123": [3.12, -0.74, 0.02], "N128": [-2.22, -2.39, 0.01], "N135": [2.22, 2.4, 0.29]}}, "change of HSE06's formation energy in a cell of twice the area, eV": -0.01}, {"charge": "0", "formation_energy_eV": {"HSE06": 3.87, "HISS": 4.38, "r²SCAN": 3.97}, "in_HSE06": {"net_spin_moment_mu_B": 1, "atoms": [{"atom": "Ga118", "bonds_angstrom": {"N102": 1.97, "N101": 1.982, "N104": 1.992, "Ga146": 2.826}, "bond_angles_degrees": [76.2, 105.7, 108.0, 110.0, 124.8, 125.0], "iao_charge": 0.6, "iao_charge_in_the_clean_stack": 0.85}, {"atom": "Ga147", "bonds_angstrom": {"N238": 1.913, "N134": 1.949, "N131": 1.991}, "bond_angles_degrees": [102.4, 108.9, 113.1], "iao_charge": 0.64, "iao_charge_in_the_clean_stack": 0.84}, {"atom": "Ga146", "bonds_angstrom": {"N128": 1.947, "N243": 1.951, "N130": 1.979, "Ga118": 2.826}, "bond_angles_degrees": [93.6, 97.2, 102.1, 108.1, 116.0, 135.8], "iao_charge": 0.62, "iao_charge_in_the_clean_stack": 0.86}, {"atom": "Ga149", "bonds_angstrom": {"N253": 1.898, "N135": 1.936, "N123": 2.006}, "bond_angles_degrees": [106.9, 107.7, 112.1], "iao_charge": 0.58, "iao_charge_in_the_clean_stack": 0.84}], "distances_across_the_defect_angstrom": {"Ga118–Ga146": 2.83, "Ga118–Ga147": 2.89, "Ga147–Ga146": 2.99, "Ga147–Ga149": 3.04, "Ga118–Ga149": 3.14, "Ga146–Ga149": 3.3}, "new_bonds_angstrom": {"Ga118–Ga146": 2.83}, "largest_move_of_a_host_atom_angstrom": {"within 5 Å": 0.21, "beyond": 0.07}, "hirshfeld_spins": {"Ga149": 0.24, "Ga146": 0.15, "Ga118": 0.08, "Ga147": 0.08}, "hyperfine_couplings_MHz": [{"atom": "Ga149", "isotope": "Ga-69", "isotropic": 1384.4, "principal_values": [1318.2, 1323.9, 1511.2]}, {"atom": "Ga146", "isotope": "Ga-69", "isotropic": 993.3, "principal_values": [955.3, 957.7, 1067.0]}, {"atom": "Ga118", "isotope": "Ga-69", "isotropic": 208.1, "principal_values": [189.6, 194.6, 240.2]}, {"atom": "Ga147", "isotope": "Ga-69", "isotropic": -24.0, "principal_values": [-44.5, -33.0, 5.5]}], "localised_orbitals": [{"eV": 0.24, "spin": "down", "filling": 1.0, "share_on_the_near_atoms": 0.48, "largest_shares": {"Ga118": 0.08, "N7": 0.07, "Ga147": 0.06, "Ga146": 0.06}}, {"eV": 2.81, "spin": "up", "filling": 1.0, "share_on_the_near_atoms": 0.84, "largest_shares": {"Ga149": 0.22, "Ga146": 0.14, "Ga118": 0.09, "Ga147": 0.08}}, {"eV": 4.04, "spin": "down", "filling": 0.0, "share_on_the_near_atoms": 0.67, "largest_shares": {"Ga149": 0.17, "Ga146": 0.12, "Ga118": 0.07, "Ga147": 0.07}}, {"eV": 4.52, "spin": "up", "filling": 0.0, "share_on_the_near_atoms": 0.71, "largest_shares": {"Ga147": 0.2, "Ga149": 0.1, "Ga118": 0.07, "Ga146": 0.07}}, {"eV": 4.67, "spin": "down", "filling": 0.0, "share_on_the_near_atoms": 0.69, "largest_shares": {"Ga147": 0.19, "Ga149": 0.1, "Ga118": 0.08, "Ga146": 0.06}}], "included_correction_for_periodic_images_eV": 0.0, "near_atoms_angstrom": {"Ga118": [-0.09, -0.1, -1.72], "Ga147": [-1.25, 1.17, 0.6], "Ga146": [-0.53, -1.73, 0.54], "Ga149": [1.74, 0.65, 0.71], "N243": [-0.23, -1.57, 2.46], "N104": [1.69, 0.5, -2.37], "N238": [-1.34, 0.89, 2.49], "N102": [-1.38, 1.22, -2.43], "Si198": [0.08, 0.05, 3.06], "N253": [1.68, 0.47, 2.6], "N134": [-0.89, 3.03, 0.12], "N123": [3.08, -0.69, 0.04], "N101": [-0.54, -1.87, -2.5], "N131": [-3.09, 0.69, 0.0], "N130": [0.85, -3.05, 0.01], "N128": [-2.27, -2.43, 0.01], "N135": [2.28, 2.47, 0.31]}}, "change of HSE06's formation energy in a cell of twice the area, eV": 0.01, "higher_forms_without_the_electronic_search": {"r²SCAN": [{"eV_higher": 1.14, "net_spin_moment_mu_B": 1, "new_bonds_angstrom": {"Ga118–Ga147": 2.83}}]}}, {"charge": "−1", "formation_energy_eV": {"HSE06": 7.35, "HISS": 8.4, "r²SCAN": 6.87}, "in_HSE06": {"net_spin_moment_mu_B": 0, "atoms": [{"atom": "Ga118", "bonds_angstrom": {"N101": 2.011, "N102": 2.011, "N104": 2.039, "Ga146": 2.59}, "bond_angles_degrees": [80.5, 100.4, 108.1, 109.9, 126.2, 127.2], "iao_charge": 0.53, "iao_charge_in_the_clean_stack": 0.85}, {"atom": "Ga147", "bonds_angstrom": {"N238": 1.937, "N134": 1.961, "N131": 2.124, "Ga149": 2.693}, "bond_angles_degrees": [95.3, 96.2, 96.3, 103.1, 116.3, 150.0], "iao_charge": 0.54, "iao_charge_in_the_clean_stack": 0.84}, {"atom": "Ga146", "bonds_angstrom": {"N128": 1.978, "N130": 1.995, "N243": 2.003, "Ga118": 2.59}, "bond_angles_degrees": [97.6, 99.7, 99.8, 107.9, 111.2, 137.4], "iao_charge": 0.55, "iao_charge_in_the_clean_stack": 0.86}, {"atom": "Ga149", "bonds_angstrom": {"N253": 1.913, "N135": 1.95, "N123": 2.121, "Ga147": 2.693}, "bond_angles_degrees": [96.2, 100.5, 102.0, 105.5, 108.5, 141.3], "iao_charge": 0.5, "iao_charge_in_the_clean_stack": 0.84}], "distances_across_the_defect_angstrom": {"Ga118–Ga146": 2.59, "Ga147–Ga149": 2.69, "Ga118–Ga147": 2.93, "Ga147–Ga146": 3.0, "Ga118–Ga149": 3.13, "Ga146–Ga149": 3.22}, "new_bonds_angstrom": {"Ga118–Ga146": 2.59, "Ga147–Ga149": 2.69}, "largest_move_of_a_host_atom_angstrom": {"within 5 Å": 0.32, "beyond": 0.1}, "localised_orbitals": [{"eV": 2.93, "spin": "both", "filling": 1.0, "share_on_the_near_atoms": 0.85, "largest_shares": {"Ga149": 0.16, "Ga146": 0.13, "Ga147": 0.12, "Ga118": 0.12}}, {"eV": 5.19, "spin": "both", "filling": 0.0, "share_on_the_near_atoms": 0.34, "largest_shares": {"Ga147": 0.08, "Si221": 0.08, "Ga149": 0.06, "Ga118": 0.04}}, {"eV": 5.59, "spin": "both", "filling": 0.0, "share_on_the_near_atoms": 0.38, "largest_shares": {"Ga118": 0.08, "Ga146": 0.07, "Ga147": 0.04, "N104": 0.03}}], "included_correction_for_periodic_images_eV": 0.1, "near_atoms_angstrom": {"Ga118": [-0.12, -0.21, -1.69], "Ga147": [-1.05, 1.25, 0.67], "Ga146": [-0.48, -1.69, 0.41], "Ga149": [1.59, 0.74, 0.76], "N243": [-0.21, -1.53, 2.39], "N104": [1.67, 0.49, -2.37], "N102": [-1.36, 1.19, -2.42], "N238": [-1.35, 0.93, 2.56], "Si198": [0.08, 0.07, 3.05], "N131": [-3.0, 0.71, 0.03], "N123": [3.04, -0.65, 0.06], "N253": [1.7, 0.51, 2.65], "N130": [0.87, -3.09, -0.01], "N134": [-0.89, 3.12, 0.12], "N101": [-0.55, -1.96, -2.58], "N128": [-2.27, -2.43, -0.01], "N135": [2.31, 2.5, 0.31]}}, "change of HSE06's formation energy in a cell of twice the area, eV": -0.01, "higher_forms_without_the_electronic_search": {"r²SCAN": [{"eV_higher": 0.18, "net_spin_moment_mu_B": 0, "new_bonds_angstrom": {"Ga118–Ga149": 2.66, "Ga146–Ga147": 2.61}}, {"eV_higher": 0.56, "net_spin_moment_mu_B": 0, "new_bonds_angstrom": {"Ga118–Ga147": 2.57, "Ga146–Ga149": 2.68}}]}}], "charges_tried_and_not_held": {"HSE06": {"−2": "the charge or a change of bonds went elsewhere in the stack"}, "r²SCAN": {"−2": "the charge or a change of bonds went elsewhere in the stack", "−3": "the charge or a change of bonds went elsewhere in the stack", "−4": "the charge or a change of bonds went elsewhere in the stack"}}, "agreement_of_the_functionals": {"formation_energies_of_one_sign": "3 of 5"}, "run_times": ["r²SCAN relaxation in our DFT code, 33 runs (291 to 292 atoms): 58 to 1,648 s each on 16 vCPUs (AMD EPYC, AMD EPYC 9755, Intel Xeon, Intel Xeon 6975P-C).", "search of the defect's forms with the learned potential PET-MAD, 2 runs (291 atoms): 353 to 420 s each on 16 vCPUs (AMD EPYC, Intel Xeon).", "r²SCAN single point with a search for lower states in our DFT code, 6 runs (291 to 292 atoms): 137 to 422 s each on 16 vCPUs (AMD EPYC, Intel Xeon).", "r²SCAN rough single points on the proposed forms in our DFT code, 8 runs (291 atoms): 107 to 405 s each on 16 vCPUs (AMD EPYC, AMD EPYC 9755, Intel Xeon).", "relaxations with a learned potential, and not DFT, 10 runs (291 atoms): 7 to 14 s each on one shared H100.", "HSE06 relaxation in our DFT code, 4 runs (291 to 292 atoms): 342 to 893 s each on 16 vCPUs (AMD EPYC, Intel Xeon).", "HSE06 single point with a search for lower states in our DFT code (292 atoms): 37 s on one H200.", "HSE06 relaxation in our DFT code, 3 runs (291 atoms): 891 to 1,294 s each on 32 vCPUs (AMD EPYC, Intel Xeon).", "HSE06 single point with a search for lower states in our DFT code, 11 runs (291 atoms): 559 to 2,277 s each on 32 vCPUs (AMD EPYC, AMD EPYC 9755, Intel Xeon).", "HISS single point with a search for lower states in our DFT code, 5 runs (291 atoms): 1,173 to 1,527 s each on 32 vCPUs (AMD EPYC 9755, Intel Xeon).", "HISS single point with a search for lower states in our DFT code (292 atoms): 59 s on one H200.", "TASK single point with a search for lower states in our DFT code, 6 runs (291 to 292 atoms): 134 to 635 s each on 16 vCPUs (AMD EPYC, AMD EPYC 9755, Intel Xeon 6975P-C, Intel Xeon Platinum 8488C).", "HSE06 relaxation in our DFT code (584 atoms): 32 s on one H200.", "HSE06 relaxation in our DFT code, 5 runs (583 atoms): 42 to 91 s each on one H100."]}